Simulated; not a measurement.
{"material": "W(110) on MgTiO₃(0001) (ilmenite structure)", "family": "metal films on oxides and halides", "design": {"metal": "W(110)", "substrate": "MgTiO3(0001)"}, "interface": "W(110) on MgTiO₃(0001) (ilmenite structure)", "metal_structure": "bcc", "model": "A clean film on a clean face, at 0 K. It is strained to a common cell with at least six of its atoms to a layer, and never to a smaller one or a multiple of that, even where the two lattices match, so it usually meets the face at many different sites. The work of adhesion is the work to part them, or twice the metal's surface energy if that is less. The contact angle follows from it by the Young–Dupré equation.", "method": "r²SCAN+rVV10 with PAW at 450 eV, in the DFT code. The learned potential PET-MAD searched for the face's reconstruction and the film's placing, and DFT relaxed the lowest that it found, with the ceramic's lower half held and the film's outer layers rigid. There is no dipole correction. Each material's crystal and surface energy, and an insulator's band edges, were calculated once beforehand, and aren't among this design's timed runs.", "check_against_measurements": {"summary": "The work of adhesion was compared with published wetting, mostly read at second hand (Harding 1970, Ogino 1973, Li 1992, Gladkikh 2015, and others). Nearly all is of liquid drops, whose works were divided by 0.78, the median ratio of the liquids' measured tensions to the calculated surface energies. On 46 pairs, changes were 0.73 J/m² off, against 0.84 for predicting none, but changes of substrate alone were no better than predicting none, and Fe, Co and Ni on silica came out about 1 J/m² too low. So the least change is supported only for a change of metal. A single contact angle, fitted to all pairs, does better, at 0.60. Pairs that reacted in the laboratory were left out, though some are allowed here, such as Ti on MgO. The angle was not scored, and the height and the barrier are unchecked. Three pairs that were found later, on Y₂O₃ and BaTiO₃, were missed by 0.4 to 0.6 J/m², and leave those figures nearly as they are. Only 16 of the listed crystals were compared, so the rest are unchecked, as are films of Sb, Bi and compounds.", "properties": {"work of adhesion": {"bar": "missed, with an error in a change of 0.73 J/m² where at most 0.45 was allowed, and 73% of signs right where 80% were needed", "least_change_taken_as_resolved": "0.8 J/m²"}}, "failed": {"a work of adhesion's change between two substrates": "an error in a change of 0.68 J/m², against a bar of 0.45 and 0.60 for predicting no change"}}, "warnings": ["A barrier below about 1 eV may be no barrier at all, since r²SCAN's Fermi level stops near its own conduction edge, which lies up to 0.8 eV below HSE06's.", "There is no Hubbard U, and no spin unless the metal is a magnet, so electrons that pass to the oxide's cations are poorly described."], "work_of_adhesion_J_per_m2": 1.53, "work_to_part_J_per_m2": 1.53, "work_to_part_before_sides_relax_J_per_m2": 2.58, "work_to_part_by_PET_MAD_J_per_m2": 1.01, "given_back_as_sides_relax_J_per_m2": {"film": 0.12, "ceramic": 0.94}, "contact_angle_degrees": 128, "metal_surface_energy_J_per_m2": 3.91, "ceramic_surface_energy_mean_of_both_faces_J_per_m2": 1.4, "first_layer_above_highest_ceramic_atom_angstrom": 1.93, "first_layer_to_nearest_ceramic_atom": {"W–Mg": {"least_angstrom": 3.07, "mean_angstrom": 3.38, "film_atoms": 13, "film_atoms_near_the_least": 9, "near_means_within_angstrom": 0.35}, "W–O": {"least_angstrom": 2.09, "mean_angstrom": 2.18, "film_atoms": 13, "film_atoms_near_the_least": 12, "near_means_within_angstrom": 0.35}, "W–Ti": {"least_angstrom": 2.9, "mean_angstrom": 3.21, "film_atoms": 13, "film_atoms_near_the_least": 9, "near_means_within_angstrom": 0.35}}, "in_the_top_angstrom_of_a_cell_of_the_bare_face": "1 Mg and 3 O", "area_angstrom2": 88.1, "film_principal_strains": [0.0014, -0.0422], "angle_as_laid_between_film_shortest_in_plane_bond_and_face_shortest_repeat_degrees": 21.8, "k_mesh": [5, 2, 1], "electron_barrier_with_HSE06_edges_eV": 0.5, "ceramic_HSE06_gap_on_its_mesh_eV": 5.34, "barrier_range_over_the_middle_atoms_eV": 0.62, "barrier_definition": "The bulk's HSE06 conduction edge, lined up on the electrostatic potential at the slab's middle atoms, less the slab's r²SCAN+rVV10 Fermi level. The range is the span of those atoms' line-ups. That span is between single sites of a thin, relaxed slab, and isn't the mean's error. In 173 test designs the innermost atoms alone moved the mean by at most about 0.25 eV.", "bulk_HSE06_and_r2SCAN_edges_seconds_on_16_CPUs": 20, "crystals": ["MgTiO₃ is indexed in R-3, with a = 5.043 Å, c = 13.833 Å, as DFT relaxed it. It started from the Crystallography Open Database's entry 9003758, which PET-MAD relaxed first."], "structure_relaxed_by_PET_MAD": {"cell_angstrom": [[-2.522, 4.368, 0.0], [-15.13, -8.735, 0.0], [0.0, 0.0, 26.984]], "elements": ["Mg", "Mg", "Mg", "Mg", "O", "O", "O", "O", "O", "O", "O", "O", "O", "O", "O", "O", "Ti", "Ti", "Ti", "Ti", "Ti", "Ti", "Ti", "Ti", "O", "O", "O", "O", "O", "O", "O", "O", "O", "O", "O", "O", "Mg", "Mg", "Mg", "Mg", "Mg", "Mg", "Mg", "Mg", "O", "O", "O", "O", "O", "O", "O", "O", "O", "O", "O", "O", "Ti", "Ti", "Ti", "Ti", "Ti", "Ti", "Ti", "Ti", "O", "O", "O", "O", "O", "O", "O", "O", "O", "O", "O", "O", "Mg", "Mg", "Mg", "Mg", "W", "W", "W", "W", "W", "W", "W", "W", "W", "W", "W", "W", "W", "W", "W", "W", "W", "W", "W", "W", "W", "W", "W", "W", "W", "W", "W", "W", "W", "W", "W", "W", "W", "W", "W", "W", "W", "W", "W", "W", "W", "W", "W", "W", "W", "W", "W", "W", "W", "W", "W", "W"], "positions_angstrom": [[-10.089, -2.914, 5.5], [-7.568, 1.453, 5.5], [-2.524, 1.453, 5.5], [-15.132, -2.914, 5.5], [-9.117, -1.325, 5.79], [-4.074, -1.325, 5.79], [-16.682, -5.693, 5.79], [-11.639, -5.693, 5.79], [-6.908, -2.867, 5.789], [-4.386, 1.501, 5.789], [-14.473, -7.234, 5.789], [-11.951, -2.867, 5.789], [-6.676, -0.183, 5.789], [-1.633, -0.183, 5.789], [-14.241, -4.55, 5.789], [-9.198, -4.55, 5.789], [-12.61, -4.37, 6.62], [-10.088, -0.002, 6.62], [-5.045, -0.002, 6.62], [-2.524, 4.366, 6.62], [-7.566, -1.457, 7.114], [-5.045, 2.91, 7.114], [-15.131, -5.825, 7.114], [-12.61, -1.457, 7.114], [-8.52, -0.074, 7.987], [-3.477, -0.074, 7.987], [-16.085, -4.442, 7.987], [-11.042, -4.442, 7.987], [-8.286, -2.975, 7.987], [-5.765, 1.392, 7.987], [-15.851, -7.343, 7.987], [-13.33, -2.975, 7.987], [-5.892, -1.322, 7.987], [-3.37, 3.046, 7.987], [-13.457, -5.69, 7.987], [-10.935, -1.322, 7.987], [-10.087, -2.912, 8.915], [-5.043, -2.912, 8.915], [-2.522, 1.456, 8.915], [-12.608, -7.279, 8.915], [-12.598, -4.37, 9.286], [-7.582, -4.342, 9.289], [-5.059, 0.012, 9.341], [0.016, -0.035, 9.333], [-11.671, -2.971, 10.466], [-6.713, -2.876, 10.484], [-4.181, 1.397, 10.581], [-14.092, -7.443, 10.473], [-9.258, -4.219, 10.466], [-6.775, 0.191, 10.492], [-1.6, 0.007, 10.656], [-14.203, -4.321, 10.513], [-9.415, -1.445, 10.49], [-4.305, -1.428, 10.617], [-1.703, 2.763, 10.546], [-11.834, -5.895, 10.455], [-7.643, -1.356, 11.2], [-5.053, 2.862, 11.382], [-15.012, -5.942, 11.218], [-12.602, -1.448, 11.174], [-10.156, -2.86, 12.044], [-7.704, 1.568, 12.096], [-2.292, 1.349, 12.283], [-15.028, -3.009, 12.056], [-6.268, -1.28, 12.604], [-3.459, 2.822, 12.804], [-13.471, -5.867, 12.6], [-11.169, -1.365, 12.582], [-8.497, -0.062, 12.597], [-3.314, -0.172, 12.823], [-15.727, -4.686, 12.604], [-10.842, -4.542, 12.572], [-8.375, -2.666, 12.594], [-5.886, 1.638, 12.761], [-15.524, -7.254, 12.615], [-13.227, -2.774, 12.567], [-12.57, -4.404, 11.791], [-10.202, 0.092, 11.792], [-5.064, 0.072, 11.911], [-2.393, 4.175, 11.871], [-17.864, -3.158, 14.693], [-15.499, -4.542, 14.673], [-15.658, -1.566, 14.66], [-19.87, -4.94, 14.7], [-17.627, -6.215, 14.795], [-21.847, -6.837, 14.773], [-19.614, -8.108, 14.891], [-23.923, -8.526, 14.656], [-24.109, -5.531, 14.693], [-26.154, -10.119, 14.653], [-26.333, -7.123, 14.664], [-28.445, -11.676, 14.649], [-28.536, -8.712, 14.642], [-17.815, -1.766, 16.962], [-15.491, -3.116, 16.964], [-13.15, -4.473, 16.948], [-19.917, -3.476, 16.989], [-17.613, -4.788, 16.997], [-22.031, -5.206, 16.996], [-19.72, -6.519, 17.009], [-24.154, -6.914, 16.972], [-21.848, -8.249, 16.998], [-26.295, -8.573, 16.946], [-23.955, -9.932, 16.948], [-28.46, -10.211, 16.934], [-26.119, -11.576, 16.951], [-17.685, -3.331, 19.248], [-15.358, -4.675, 19.248], [-15.552, -1.652, 19.248], [-19.819, -5.011, 19.248], [-17.491, -6.355, 19.248], [-21.953, -6.691, 19.248], [-19.625, -8.035, 19.248], [-24.086, -8.371, 19.248], [-24.28, -5.347, 19.248], [-26.22, -10.051, 19.248], [-26.414, -7.027, 19.248], [-28.354, -11.731, 19.248], [-28.548, -8.707, 19.248], [-17.782, -1.82, 21.484], [-15.454, -3.163, 21.484], [-13.127, -4.507, 21.484], [-19.916, -3.499, 21.484], [-17.588, -4.843, 21.484], [-22.05, -5.179, 21.484], [-19.722, -6.523, 21.484], [-24.183, -6.859, 21.484], [-21.856, -8.203, 21.484], [-26.317, -8.539, 21.484], [-23.989, -9.883, 21.484], [-28.451, -10.219, 21.484], [-26.123, -11.563, 21.484]]}, "structure_relaxed_by_DFT": {"cell_angstrom": [[-2.522, 4.368, 0.0], [-15.13, -8.735, 0.0], [0.0, 0.0, 26.984]], "elements": ["Mg", "Mg", "Mg", "Mg", "O", "O", "O", "O", "O", "O", "O", "O", "O", "O", "O", "O", "Ti", "Ti", "Ti", "Ti", "Ti", "Ti", "Ti", "Ti", "O", "O", "O", "O", "O", "O", "O", "O", "O", "O", "O", "O", "Mg", "Mg", "Mg", "Mg", "Mg", "Mg", "Mg", "Mg", "O", "O", "O", "O", "O", "O", "O", "O", "O", "O", "O", "O", "Ti", "Ti", "Ti", "Ti", "Ti", "Ti", "Ti", "Ti", "O", "O", "O", "O", "O", "O", "O", "O", "O", "O", "O", "O", "Mg", "Mg", "Mg", "Mg", "W", "W", "W", "W", "W", "W", "W", "W", "W", "W", "W", "W", "W", "W", "W", "W", "W", "W", "W", "W", "W", "W", "W", "W", "W", "W", "W", "W", "W", "W", "W", "W", "W", "W", "W", "W", "W", "W", "W", "W", "W", "W", "W", "W", "W", "W", "W", "W", "W", "W", "W", "W"], "positions_angstrom": [[-10.089, -2.914, 5.5], [-7.568, 1.453, 5.5], [-2.524, 1.453, 5.5], [-15.132, -2.914, 5.5], [-9.117, -1.325, 5.79], [-4.074, -1.325, 5.79], [-16.682, -5.693, 5.79], [-11.639, -5.693, 5.79], [-6.908, -2.867, 5.789], [-4.386, 1.501, 5.789], [-14.473, -7.234, 5.789], [-11.951, -2.867, 5.789], [-6.676, -0.183, 5.789], [-1.633, -0.183, 5.789], [-14.241, -4.55, 5.789], [-9.198, -4.55, 5.789], [-12.61, -4.37, 6.62], [-10.088, -0.002, 6.62], [-5.045, -0.002, 6.62], [-2.524, 4.366, 6.62], [-7.566, -1.457, 7.114], [-5.045, 2.91, 7.114], [-15.131, -5.825, 7.114], [-12.61, -1.457, 7.114], [-8.52, -0.074, 7.987], [-3.477, -0.074, 7.987], [-16.085, -4.442, 7.987], [-11.042, -4.442, 7.987], [-8.286, -2.975, 7.987], [-5.765, 1.392, 7.987], [-15.851, -7.343, 7.987], [-13.33, -2.975, 7.987], [-5.892, -1.322, 7.987], [-3.37, 3.046, 7.987], [-13.457, -5.69, 7.987], [-10.935, -1.322, 7.987], [-10.087, -2.912, 8.915], [-5.043, -2.912, 8.915], [-2.522, 1.456, 8.915], [-12.608, -7.279, 8.915], [-12.598, -4.37, 9.288], [-7.578, -4.34, 9.289], [-5.045, 0.004, 9.327], [0.011, -0.034, 9.317], [-11.678, -2.967, 10.46], [-6.705, -2.88, 10.473], [-4.125, 1.366, 10.584], [-14.105, -7.446, 10.473], [-9.257, -4.204, 10.46], [-6.751, 0.184, 10.486], [-1.614, 0.032, 10.595], [-14.208, -4.31, 10.498], [-9.417, -1.432, 10.484], [-4.302, -1.447, 10.596], [-1.733, 2.785, 10.523], [-11.845, -5.889, 10.451], [-7.636, -1.365, 11.211], [-5.015, 2.862, 11.381], [-15.036, -5.93, 11.234], [-12.608, -1.432, 11.189], [-10.16, -2.852, 11.968], [-7.658, 1.566, 12.013], [-2.385, 1.384, 12.086], [-15.036, -2.999, 11.977], [-6.26, -1.311, 12.603], [-3.458, 2.856, 12.751], [-13.485, -5.889, 12.584], [-11.166, -1.372, 12.577], [-8.472, -0.024, 12.588], [-3.298, -0.155, 12.777], [-15.722, -4.662, 12.586], [-10.835, -4.516, 12.565], [-8.41, -2.646, 12.58], [-5.861, 1.616, 12.749], [-15.626, -7.233, 12.601], [-13.262, -2.754, 12.564], [-12.583, -4.397, 11.81], [-10.197, 0.101, 11.81], [-5.068, 0.038, 11.877], [-2.395, 4.233, 11.852], [-17.857, -3.173, 14.711], [-15.51, -4.559, 14.677], [-15.671, -1.564, 14.674], [-19.903, -4.926, 14.725], [-17.642, -6.205, 14.751], [-21.911, -6.792, 14.772], [-19.651, -8.052, 14.824], [-23.986, -8.474, 14.681], [-24.178, -5.464, 14.699], [-26.198, -10.08, 14.668], [-26.367, -7.088, 14.691], [-28.447, -11.676, 14.677], [-28.574, -8.703, 14.661], [-17.842, -1.76, 16.935], [-15.506, -3.108, 16.939], [-13.171, -4.466, 16.929], [-19.947, -3.465, 16.959], [-17.633, -4.784, 16.965], [-22.063, -5.176, 16.963], [-19.742, -6.496, 16.97], [-24.183, -6.876, 16.954], [-21.865, -8.219, 16.968], [-26.321, -8.548, 16.93], [-23.991, -9.899, 16.929], [-28.483, -10.194, 16.915], [-26.14, -11.555, 16.926], [-17.708, -3.313, 19.217], [-15.38, -4.657, 19.217], [-15.574, -1.633, 19.217], [-19.841, -4.993, 19.217], [-17.514, -6.337, 19.217], [-21.975, -6.673, 19.217], [-19.647, -8.017, 19.217], [-24.109, -8.352, 19.217], [-24.303, -5.329, 19.217], [-26.242, -10.032, 19.217], [-26.436, -7.009, 19.217], [-28.376, -11.712, 19.217], [-28.57, -8.688, 19.217], [-17.805, -1.801, 21.452], [-15.477, -3.145, 21.452], [-13.149, -4.489, 21.452], [-19.938, -3.481, 21.452], [-17.611, -4.825, 21.452], [-22.072, -5.161, 21.452], [-19.744, -6.505, 21.452], [-24.206, -6.841, 21.452], [-21.878, -8.184, 21.452], [-26.339, -8.52, 21.452], [-24.012, -9.864, 21.452], [-28.473, -10.2, 21.452], [-26.146, -11.544, 21.452]]}, "run_times": ["search of a film's placings with PET-MAD (132 atoms): 206 s on 16 vCPUs (AMD EPYC).", "r²SCAN+rVV10 relaxation of a slab, 5 runs (52 to 132 atoms): 96 to 794 s each on 16 vCPUs (AMD EPYC, Intel Xeon).", "r²SCAN+rVV10 levels of a slab (132 atoms): 89 s on 16 vCPUs (AMD EPYC)."]}